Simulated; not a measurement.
{"formula": "SrV(PO4)2", "space_group": "C2/m", "property": "surface energy and band edges", "of": {"face": "(0 0 1)", "termination": "half a plane of Sr, with O at 0.71 Å beneath it as cut"}, "method": {"name": "r²SCAN+U (U = 1 eV on V) on a slab, with HSE06 for the band edges that are marked so", "program": "dft", "known_error": "Magnets with a gap are untested, and on ten faces of other crystals ionisation energies were on average 0.8 eV too low in r²SCAN and 0.4 eV off in HSE06, and up to 1.7 and 1.1 too low. No slab in those tests had a U."}, "notes": ["The slab was started in the crystal's magnetic order, and no other was tried at the face.", "The band edges are the crystal's own, and leave out the face's states in the gap.", "The moments are sizes, for each element's outermost atoms, however deep those lie. Each is within a sphere whose radius is about 0.4 of its atom's shortest bond, so a change in that bond at the face changes the value by that alone.", "The cut leaves half of one plane on each side, and a face that ends in a whole plane can have very different values.", "The cut breaks 24.2 Sr–O (2.59 to 3.08 Å) bonds per nm², for the two new faces together.", "In the slab's middle, the orbitals that have a U started from the crystal's own filling. Near its faces they went on from a thinner slab's, which had started from that too. The free atoms were slightly shaken. The outer ions' other fillings weren't searched, and one may lie lower.", "The slab is bare and stoichiometric. A learned potential (PET-OMat) chose its cut and starting positions, from which r²SCAN+U relaxed it, with its middle held. A reconstruction may have been missed.", "The remaining notes are on the crystal's structure and ground state.", "r²SCAN+U can choose the wrong magnetic order, or give one to a crystal that really has none.", "A U can give moments to a compound with one d electron that really has none, as it does the metal SrVO₃, and VO₂, whose ions really pair."], "caution": "Some of these results are doubtful; see the notes after them.", "values": {"surface_energy_J_per_m2": 0.88, "ionisation_energy_eV": 4.26, "electron_affinity_eV": 2.72, "ionisation_energy_hse06_eV": 5.42, "electron_affinity_hse06_eV": 2.28, "gap_at_face_eV": 1.43, "filled_surface_states_above_valence_top_eV": 0.1, "tensile_surface_stress_averaged_over_directions_N_per_m": -0.7, "outer_atoms_move_out_from_slab_middle_A": {"Sr": -0.4}, "moment_within_spheres_of_topmost_atoms_μB": {"V": 0.79}, "their_moment_within_spheres_in_the_crystal_μB": {"V": 0.8}}, "structure": {"cell": {"a": 7.96, "b": 5.2, "c": 7.368, "beta": 94.61}, "sites": [["Sr", "2a", 0, 0, 0], ["V", "2c", 0, 0, 0.5], ["P", "4i", 0.3688, 0, 0.7158], ["O", "4i", 0.2277, 0, 0.5579], ["O", "4i", 0.3055, 0, 0.903], ["O", "8j", 0.0242, 0.2558, 0.3071]], "relaxed_in": "r²SCAN+U (U = 1 eV on V)", "starting_structure": "a calculated one from the Open Quantum Materials Database", "slab": {"atoms": 144, "thickness_A": 22.0, "surface_cell": {"a": 8.76, "b": 9.51, "gamma": 83.9}}}, "ground_state": {"method": "r²SCAN+U", "program": "dft", "energy_above_hull_meV_per_atom": 0, "magnetic_order": "antiferromagnetic"}, "notes_on_the_results": {"notes": ["In HSE06 the crystal and the slab may have their open shells in different states, so its band edges are less sure."]}, "run_times": {"this_property": ["The learned potential PET-OMat, first guess at the structure, which DFT may not use (24 atoms): 10 s on 4 vCPUs (Intel Xeon).", "The learned potential PET-OMat, screening and relaxations of candidate slabs, 5 runs: from 4.6 min (at most 96 atoms, 1 face) to 15 min (at most 96 atoms, 11 faces) on 16 vCPUs (AMD EPYC), summing to 42 min.", "r²SCAN+U relaxation in a fixed cell, 11 runs (spin-polarised): from 35 s (24 atoms, 40 k-points, 7 steps) to 5.0 min (144 atoms, 4 k-points, cell with vacuum, 8 steps) on 16 vCPUs (AMD EPYC), summing to 35 min.", "r²SCAN+U single point, 15 runs (spin-polarised): from 12 s (24 atoms, 40 k-points) to 4.2 min (144 atoms, 9 k-points, cell with vacuum) on 16 vCPUs (AMD EPYC), summing to 24 min.", "r²SCAN+U single point with band energies, 4 runs (spin-polarised): from 12 s (24 atoms, 32 k-points, bands at 1 k-point) to 7.8 min (144 atoms, 9 k-points, bands at 17 k-points, cell with vacuum) on 16 vCPUs (AMD EPYC), summing to 20 min.", "HSE06 single point (24 atoms, 32 k-points, spin-polarised): 45 s on 16 vCPUs (AMD EPYC).", "HSE06 single point, unfinished (96 atoms, 4 k-points, spin-polarised, cell with vacuum): 5.0 h on 32 vCPUs (AMD EPYC).", "HSE06 single point, 2 runs (96 atoms, 4 k-points, spin-polarised, cell with vacuum): 1.9 to 2.7 h each on 32 vCPUs (AMD EPYC).", "Together these used 342 vCPU-hours.", "These runs were for 4 cuts of its faces together."]}}